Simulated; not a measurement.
{"formula": "Mg3ZrAu4", "space_group": "P4/mmm", "property": "plasma frequency and Fermi velocity", "method": {"name": "r²SCAN", "program": "The DFT code and BoltzTraP2 26.3.1", "known_error": "In our tests on 28 metals, its plasma frequencies missed the measured ones by 13% in the median and were mostly too high, most of all in the magnets Fe and FeSn, at 1.7 and 2.6 times the measured."}, "notes": ["BoltzTraP2 interpolated the bands from 544 irreducible k-points. The sums over the Fermi surface are at 300 K, without spin–orbit coupling. The plasma frequency is Drude's, unscreened. All electrons are taken to have one mean free path λ, which isn't calculated. Correlations that make electrons heavier are left out.", "These are the figures of the magnetic order that is given, and can change much with that order.", "The remaining notes are on the crystal's structure and ground state.", "r²SCAN can give a metal moments that are too large, or that the real one lacks, and can choose the wrong order."], "caution": "The crystal's structure or ground state is in some doubt; see the notes after the results.", "structure": {"cell": {"a": 3.243, "c": 13.754}, "sites": [["Mg", "1a", 0, 0, 0], ["Mg", "2g", 0, 0, 0.2407], ["Zr", "1b", 0, 0, 0.5], ["Au", "2h", 0.5, 0.5, 0.12], ["Au", "2h", 0.5, 0.5, 0.364]], "relaxed_in": "r²SCAN", "starting_structure": "a calculated one from the Alexandria database"}, "values": {"plasma_frequency_eV": 6.29, "rms_fermi_velocity_1e5_m_per_s": 8.65, "resistivity_times_mean_free_path_1e-16_ohm_m2": 11.3, "lowest_plasma_frequency_eV": 5.27, "highest_plasma_frequency_eV": 6.74, "resistivity_times_mean_free_path_along_best_axis_1e-16_ohm_m2": 9.78, "resistivity_times_mean_free_path_along_worst_axis_1e-16_ohm_m2": 16.1}, "ground_state": {"method": "r²SCAN", "program": "dft", "energy_above_hull_meV_per_atom": 24, "magnetic_order": "antiferromagnetic", "kind_of_order_is_decided_in_this_method": false}, "notes_on_the_results": {"notes": ["The plasma frequency is 6.74 eV in the ab plane and 5.27 along c, with a root mean square of 6.29. On their own k-mesh, these sums have 0.37 states per eV and atom at the Fermi level.", "The resistivity times λ is 9.78 × 10⁻¹⁶ Ω m² in the ab plane and 16.1 along c, with a harmonic mean of 11.3.", "The remaining notes are on the crystal's structure and ground state.", "The magnetic order is undecided, since the lowest states are too close to rank with confidence."]}, "run_times": {"this_property": ["r²SCAN single point with band energies, 8 runs (16 atoms, 338 k-points, spin-polarised): from 46 s (bands at 42 k-points) to 1.8 min (bands at 320 k-points) on 16 vCPUs (AMD EPYC), summing to 10 min.", "BoltzTraP2, band interpolation and Boltzmann transport, 4 runs (16 atoms): from 20 s (20 bands, 42 irreducible k-points) to 43 s (22 bands, 222 irreducible k-points) on 4 vCPUs (AMD EPYC), summing to 2.2 min.", "Together these used 2.9 vCPU-hours."]}}